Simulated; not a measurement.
{"compound": "Rh(C6H8)(C5H4Me)", "formula": "C12H15Rh", "g_per_mol": 262.2, "ligands_with_charges_guessed_from_their_bond_lengths": {"C6H8": "C1=CCCC=C1, bound by 4 C in the start", "C5H4Me": "Cc1cc[cH-]c1, bound by 5 C in the start"}, "crystal": "This packing is hypothetical. The start is the measured structure of Ir(C6H8)(C5H4Me) (at 173 K, Hämäläinen et al., 2010, doi:10.1039/c0jm00486c; COD 7212915), with its Ir replaced by Rh. A real crystal of the compound, if there is one, may pack or join in another way, which would probably make it less volatile. As it's used here, it's in P2_1/c and is made of molecules, with 4 C12H15Rh in a primitive cell.", "method": "Plane-wave PAW DFT in VASP 6.6.1, at 520 eV, without spin–orbit coupling. rev-vdW-DF2 relaxed the crystal, with its cell and in its starting symmetry unless a mode at Γ proved clearly unstable, and the free molecule. r²SCAN-D4, r²SCAN+rVV10 and, in all but the dearest crystals, PBE0-D4 are single points on those structures. The compound is taken to stay this crystal and to evaporate whole: melting, other crystal forms, the loss of a ligand and decomposition weren't calculated, so a value doesn't show that it can be sublimed. Each molecule is in a cube that keeps it over 9 Å from its images, with a dipole correction. The crystal's k-mesh is 3×3×1 for its energies, in a primitive cell of 5.8×6.2×27.0 Å, and repeats over at least 10.5 Å for its relaxation. PBE0's exact exchange is cut off at 7 Å in both phases. No larger or smaller molecule was tried in the vapour. Every method shares rev-vdW-DF2's harmonic vibrations. The crystal has no thermal expansion or disorder, which overstates the entropy of sublimation and the pressure. The gas is ideal, with one conformer and any mirror image. Above its melting point the real pressure is the liquid's, which is lower. The vibrations come from finite differences, of 0.007 Å in the gas and 0.007 Å in the crystal, in a cell of 448 atoms at one k-point, with Phonopy and no dipole–dipole correction. Imaginary modes count as real, and none as under 8 cm⁻¹. By our own approximation, each group that can turn has a weak further spring, so that its entropy tends to a free rotor's and doesn't grow without limit.", "known_errors": ["In a check against measurements, rev-vdW-DF2 met our marks for enthalpies and temperatures, but missed our mark for changes between like compounds. They're mostly halides, carbonyls, cyclopentadienyls and β-diketonates, with no amide or alkoxide. Some vibrations, single points and gases' shapes were redone after its first scores.", "On 69 measured crystals the enthalpy's mean error was 13% in rev-vdW-DF2, 13% in r²SCAN-D4, 19% in r²SCAN+rVV10 and 11% in PBE0-D4, with biases of +8%, +3%, +17% and +3%. Part of that is the measurements', as two of one compound differ by 13% on average, in the 39 that have several. In rev-vdW-DF2 the change between 92 like pairs was off by 14 kJ/mol (81% of its mean size), with the right sign in 40 of the 53 changes of 10 kJ/mol or more.", "On 29, the kelvins at which a measured pressure is reached were off by 8%, 12%, 8% and 12%, in that order of methods, and the pressures by a mean 1.0, 1.6, 1.0 and 1.7 powers of ten. For the 16 metal-organics, hypothetical packings included, log10 of the calculated pressure over the measured one averaged +1.2, +1.9, +0.1 and +2.4, and 9 M(acac)3's entropies of sublimation were 12 to 20% too high, which r²SCAN+rVV10's high enthalpies offset.", "Hypothetical packings were off by 24% in 25 enthalpies and 15% in 6 temperatures, in rev-vdW-DF2. The worst temperature, ZrBr4's, was off by -44%.", "A second DFT program, our DFT code, repeated 44 early crystals' static energies on the same structures. It differed by a mean 1.5% in r²SCAN+rVV10, but was always lower in rev-vdW-DF2: by 4 to 7% for compounds with carbon, and by up to 18% for halides.", "In small crystals, 680 eV (six tested) or finer grids (five) moved the static energies by 0.6% at most. Another 3 Å on the least vacuum and the mesh's least repeat (eleven) moved them by up to 0.3%, or 2% in SbI3. A larger cell for the vibrations moved six crystals' entropies by up to 1.6%, and their lowest optical modes by up to 7%, but in 39 whose first cell had forces of over 0.04 eV/Å it moved the entropy by up to 6%, and in 17 of those a low mode by 10 to 58%. ", "For a random 30 early molecules of over 35 atoms, a longer search of the gas's shapes, from another seed, gained at most 0.6 kJ/mol (0.3% of the static energy). "], "spin": {"net_unpaired_electrons": "0", "about": "No other spin of the crystal's own molecule was calculated."}, "sublimation": [{"change": "Rh(C6H8)(C5H4Me), crystal → Rh(C6H8)(C5H4Me), gas", "static_energy_kJ_per_mol": {"rev-vdW-DF2": 99.1, "r²SCAN-D4": 94.2, "r²SCAN+rVV10": 106.0, "PBE0-D4": 92.0, "range": "14.0 kJ/mol, 14% of their mean size"}, "enthalpy_at_298_K_kJ_per_mol": {"rev-vdW-DF2": 93.6, "r²SCAN-D4": 88.8, "r²SCAN+rVV10": 100.5, "PBE0-D4": 86.5, "range": "14.0 kJ/mol, 15% of their mean size"}, "entropy_at_298_K_and_1_bar_J_per_mol_K": 222, "zero_point_change_kJ_per_mol": -4.1}], "vapour_pressure_over_the_crystal": {"°C": [25, 75, 125], "log10_Pa": {"r²SCAN-D4": [1.1, 3.3, 4.9], "r²SCAN+rVV10": [-1.0, 1.5, 3.4], "PBE0-D4": [1.4, 3.6, 5.2]}, "K_at_which_it_is_133_Pa_(1_Torr)": {"rev-vdW-DF2": 338, "r²SCAN-D4": 320, "r²SCAN+rVV10": 363, "PBE0-D4": 312, "range": "51 K, 15% of their mean size"}}, "parts_of_the_first_static_energy_kJ_per_mol": {"parting_the_rigid_molecules_in_rev-vdW-DF2": 99.9, "their_relaxing_in_the_gas_in_rev-vdW-DF2": -0.8, "the_D4_term_of_r²SCAN-D4": 60.9, "the_D4_term_of_PBE0-D4": 101.8}, "in_rev-vdW-DF2": {"mean_bonds_Å": {"relaxed_crystal": {"Rh–C": 2.191}, "gas": {"Rh–C": 2.186}}, "crystal": {"density_g_per_cm3": 1.81, "short_contacts_between_molecules_Å": {"C···H": 2.73, "H···H": 2.29, "C···C": 3.56, "Rh···C": 4.26}, "lowest_optical_modes_at_Γ_cm-1": "20 22 26 29 33 38 39 42 60 63 64 66", "space_group": "P2_1/c", "hall_symbol": "-P 2ybc", "cell_Å_and_degrees": [5.769, 27.01, 7.909, 90.0, 128.695, 90.0], "fractional_sites": "Rh 0.1384 0.1316 0.8021; C 0.1933 0.1545 0.2378; C 0.9298 0.0248 0.7502; C 0.7692 0.0435 0.5177; C 0.2020 0.0561 0.9102; C 0.9360 0.0867 0.5160; C 0.4010 0.0692 0.8663; C 0.2546 0.0859 0.6489; C 0.9193 0.2049 0.6969; C 0.2315 0.2144 0.8246; C 0.8642 0.1820 0.8326; C 0.3719 0.1960 0.0373; C 0.1467 0.1752 0.0432; H 0.1640 0.1836 0.3215; H 0.4191 0.1394 0.3552; H 0.0319 0.1249 0.1913; H 0.7801 0.0259 0.7921; H 0.9960 0.9854 0.7652; H 0.7442 0.0135 0.4118; H 0.5414 0.0553 0.4456; H 0.3016 0.0510 0.0808; H 0.8169 0.1064 0.3611; H 0.6427 0.0707 0.9895; H 0.3802 0.1007 0.5993; H 0.7521 0.2151 0.5275; H 0.3391 0.2318 0.7657; H 0.6494 0.1720 0.7879; H 0.6094 0.1968 0.1723"}, "gas": {"Rh(C6H8)(C5H4Me)": {"search": "The learned potential OrbMol-v2 relaxed 24 shaken starts, with any groups turned, and no other isomer tried. DFT relaxed the shape that it has in the crystal's start, and the potential's lowest. They ended within 0.3 kJ/mol. One ring was then turned halfway to its next atom and it was relaxed again, which gained under 0.3 kJ/mol, if anything.", "ligand_atoms_at_bonding_distance": "Rh has 9 C", "dipole_D": 0.47, "symmetry_within_0.3_Å": {"symmetry_number": 1, "is_chiral": true}, "lowest_modes_cm-1": "26 92 103 120 155 207 241 300 313 355 364 387", "structure_Å": "Rh 0.213 -0.123 0.100; C 0.198 2.026 -2.423; C -2.476 0.751 1.193; C -2.402 -0.756 1.502; C -1.082 1.319 1.006; C -0.959 -1.223 1.520; C -0.015 0.957 1.897; C 0.054 -0.447 2.180; C 0.812 -1.566 -1.453; C 2.027 -0.952 -1.006; C -0.018 -0.554 -2.044; C 1.935 0.441 -1.278; C 0.666 0.704 -1.902; H 0.547 2.181 -3.459; H 0.585 2.856 -1.814; H -0.900 2.086 -2.427; H -3.061 0.930 0.276; H -2.998 1.297 2.003; H -2.880 -0.985 2.475; H -2.956 -1.334 0.745; H -1.043 2.333 0.588; H -0.820 -2.310 1.528; H 0.756 1.651 2.239; H 0.881 -0.880 2.747; H 0.573 -2.625 -1.389; H 2.859 -1.461 -0.525; H -0.980 -0.705 -2.528; H 2.688 1.193 -1.047"}}}, "run_times": ["r²SCAN single point on a molecule, to choose its spin, in VASP (28 atoms): 96 s on 16 vCPUs (AMD EPYC).", "rev-vdW-DF2 relaxation of a crystal and its cell in VASP (112 atoms): 1,607 s on 16 vCPUs (AMD EPYC).", "rev-vdW-DF2 force constants of a crystal by finite differences in VASP, 21 runs (448 atoms): 2,709 to 6,702 s each on 32 vCPUs (AMD EPYC, Intel Xeon).", "phonons and free energies from the force constants, in Phonopy (112 atoms): 4 s on 4 vCPUs (Intel Xeon).", "single points on a crystal, up to r²SCAN+rVV10, in VASP (112 atoms): 775 s on 16 vCPUs (Intel Xeon).", "single points on a crystal, up to PBE0, in VASP (112 atoms): 8,164 s on 32 vCPUs (AMD EPYC).", "rev-vdW-DF2 single point on a molecule in its crystal's shape, in VASP (28 atoms): 78 s on 16 vCPUs (Intel Xeon).", "a search of a molecule's shapes, with the learned potential OrbMol-v2 (28 atoms): 56 s on 8 vCPUs (Intel Xeon).", "rev-vdW-DF2 relaxation of a molecule in VASP, 3 runs (28 atoms): 602 to 948 s each on 16 vCPUs (AMD EPYC).", "rev-vdW-DF2 force constants of a molecule by finite differences in VASP, 3 runs (28 atoms): 1,954 to 2,373 s each on 16 vCPUs (AMD EPYC).", "single points on a molecule, up to r²SCAN+rVV10, in VASP (28 atoms): 422 s on 16 vCPUs (Intel Xeon).", "single points on a molecule, up to PBE0, in VASP (28 atoms): 163 s on 16 vCPUs (AMD EPYC)."]}